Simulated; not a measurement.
{"formula": "HfCoSi", "space_group": "Pnma", "property": "dilute substitutional solute", "of": {"solute": "Cu"}, "method": {"name": "r²SCAN supercell, relaxed in a fixed cell and corrected for its strain", "program": "dft", "known_error": "In pure non-magnetic metals, plain r²SCAN missed 22 measured heats of solution by 0.13 eV on average and up to 0.5, 32 changes of volume by 0.6 Å³ and up to 3.8, with transition metals' the worst, and 18 bindings with a vacancy by 0.07 eV and up to 0.2, and all three heats at saturation were 0.3 to 0.7 eV too high; no compound was checked; no magnet was checked in this functional."}, "notes": ["One atom of Cu took the place of one of Co or Si or Hf in a ferromagnetic supercell of 48 atoms that repeats every 9.5 Å, and the atoms were relaxed in the fixed cell. Each of three unlike sites was calculated.", "The values leave out spin–orbit coupling.", "The remaining notes are on the crystal's structure and ground state.", "r²SCAN can give a metal moments that are too large, or that the real one lacks, and can choose the wrong order."], "values": {"replaces": "Co", "heat_of_solution_from_its_element_eV": 0.03, "chemical_potential_of_the_replaced_atom_for_that_heat_from_its_element_eV": -0.61, "heat_of_solution_at_saturation_eV": 0.15, "change_of_volume_Å3_per_solute_atom": 1.9}, "structure": {"cell": {"a": 6.351, "b": 3.86, "c": 7.017}, "sites": [["Hf", "4c", 0.0041, 0.25, 0.1941], ["Co", "4c", 0.1508, 0.25, 0.5649], ["Si", "4c", 0.2834, 0.25, 0.8924]], "relaxed_in": "r²SCAN", "starting_structure": "a calculated one from the Materials Project"}, "ground_state": {"method": "r²SCAN", "program": "dft", "energy_above_hull_meV_per_atom": 0, "magnetic_order": "ferromagnetic"}, "notes_on_the_results": {"notes": ["Its heat of solution on Co is 0.03 eV, counted from fcc Cu (space group Fm-3m). That is for the growth of the host that favours the solute most, with a chemical potential, counted from the element at 0 K, of −0.61 eV for Co, in equilibrium with solid Hf₂CoSi₂ (structure by analogy). The heat would be 0.82 eV on Si and 1.32 eV on Hf, in the growth that favours each. So those differences needn't be site preferences. The Cu prefers the site of Co to that of Si by 1.20 eV where the host is grown poorest in Co, the site of Co to that of Si by 0.32 eV where it is poorest in Si, and the site of Co to that of Hf by 1.24 eV where it is poorest in Hf. At saturation the heat on Co is 0.15 eV, with chemical potentials, counted from the elements at 0 K, of 0.00 eV for Cu and −0.49 eV for Co, in equilibrium with solid HfCuSi from the Materials Project. The higher the heat at saturation, the less dissolves.", "With the Cu on Co, relaxing moves the nearest atoms: 4 Si by 0.04 Å outwards on average; 3 Hf by 0.04 Å outwards on average. The Cu ends 0.05 Å off the site, and as nearest neighbours has 4 Si at 2.36 to 2.47 Å and 3 Hf at 2.80 to 2.82 Å. By the cell's stress and the host's bulk modulus, each atom of Cu would swell the crystal by 1.9 Å³, or 13% of a mean atom's volume. The Cu has next to no moment. It changes the crystal's net moment by −0.93 μB.", "On Si the Cu would change the volume by −0.2 Å³, and has 4 Co at 2.40 to 2.52 Å and 5 Hf at 2.70 Å. On Hf it would change the volume by −5.4 Å³, and has 6 Si at 2.57 to 3.48 Å, 6 Co at 2.82 to 2.92 Å and 4 Hf at 3.20 to 3.36 Å.", "No site between the atoms was calculated. Each cell was relaxed again after the Cu had been pushed 0.3 Å off its place, so that no symmetry could hold it. That gained no more than 0.02 eV. A lower form may still have been missed. Zero-point motion and the entropy of vibrations are left out."]}, "run_times": {"this_property": ["Choice of a supercell: 2 s on 16 vCPUs (Intel Xeon).", "r²SCAN single point, 12 runs (spin-polarised): from 29 s (12 atoms, 864 k-points) to 12 min (48 atoms, 6×6×6 k-mesh) on 16 vCPUs, summing to 37 min.", "r²SCAN relaxation in a fixed cell, 9 runs (48 atoms, 3×3×3 k-mesh, spin-polarised): from 93 s (4 steps) to 3.4 min (5 steps) on 16 vCPUs (AMD EPYC), summing to 22 min.", "Together these used 16 vCPU-hours.", "Its runs, timed or not, include those on the perfect crystal, but not any shared ones behind its elements' energies and its competing phases."]}}